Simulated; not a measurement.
{"molecule": "TiCpH3", "what": "The cross section and rate for the ionisation of (cyclopentadienyl)trihydridotitanium by electrons, with its polarisability, in the gas", "formula": "C5H8Ti", "ligands": {"Cp": "cyclopentadienyl"}, "about": "Each species is calculated as one molecule in vacuum, in its lowest form found. Molecules are chosen to fill series, and some have never been made.", "series": ["The ions of MCpH3, in the gas", "The ions of TiH3X, in the gas", "The ions of TiCpX3, in the gas", "The ions of TiCpHₙ, in the gas"], "method": {"structure": "The lowest form found of the neutral, a singlet, from starts that the learned potential OrbMol-v2 proposed. It was relaxed in ωB97X-D3(BJ), in PySCF.", "cross_section": "The binary-encounter-Bethe (BEB) model of Kim and Rudd (Phys. Rev. A 50, 3954), a formula with no fitted constant, on the binding and kinetic energies of Hartree–Fock orbitals from PySCF 2.15.1. Those are in def2-TZVP. The level with the largest share (99%) of the orbital that ωB97X-D3(BJ)'s ion lacks is moved to ωB97M-V's vertical ionisation energy, as is any that lies above that, and the others keep Hartree–Fock's energies, which are often too deep. The rates depend strongly on those levels, so they're rougher than the peak. It's the total over all the ions that a collision gives, but leaves out excitation followed by autoionisation. Orbitals of like energies are listed together. Atoms beyond Ne have that basis uncontracted, and SBKJC core potentials, after Huo and Kim (Chem. Phys. Lett. 319, 576). Ionisation from those cores is left out.", "on_G₀W₀'s_levels": "The same sum, on ωB97X-D3(BJ)'s orbitals in that basis, with their binding energies from PySCF's G₀W₀ (density-fitted, by analytic continuation), and with no level moved. Each estimates a band of the photoelectron spectrum, without spin–orbit coupling, though beyond about 20 eV a real band often breaks up into satellites. Levels that DFT puts deeper than 40 eV only keep DFT's energies, and are marked so. A level's make-up is Löwdin's, in the free atoms' orbitals.", "dipole_and_polarisability": "ωB97M-V without its VV10 term, in PySCF, with all electrons in x2c-TZVPPall and diffuse functions. The polarisability is the electronic part alone, from the dipole in small static fields."}, "checks_against_measurements": ["On 1 measured peak cross section of a transition metal's compound, BEB on Hartree–Fock's levels is off by 0.30 Å² (2.0%), but that is too few to judge. BEB on G₀W₀'s levels is off by 9.7%.", "The rates, and the cross sections away from the peak, aren't checked.", "On 23 measured first photoelectron bands of transition metals' compounds (mostly closed shells), G₀W₀ is off by a mean of 0.25 eV (2.6%) and at most 0.7 eV, which passes the limit of 5% that was set beforehand. Their deeper levels aren't checked.", "On 16 measured polarisabilities (of hydrides, halides, three metallocenes and OsO4), ωB97M-V is off by a mean of 0.31 Å³ (3.6%), which passes the limit of 6% that was set beforehand, as do its trends. It had no case like this one, so this counts as unchecked."], "vertical_ionisation_energy_eV": {"ωB97M-V": 9.72, "PBE0-D3(BJ)": 9.61, "r²SCAN-D4": 9.53, "B2GP-PLYP-D3(BJ)": 9.82, "CCSD(T)": 9.83}, "Hartree–Fock_orbitals_[binding_eV,kinetic_eV,electrons]": [[10.0, 34.9, 4, "moved to the ionisation energy"], [11.3, 30.0, 4], [11.4, 21.2, 2], [15.1, 36.8, 4], [15.7, 24.0, 2], [15.8, 34.3, 4], [20.0, 26.2, 2], [20.8, 36.0, 4], [27.0, 41.7, 4], [32.8, 38.8, 2], [51.6, 66.4, 6], [82.0, 37.6, 2], [306.4, 435.9, 10]], "BEB_cross_section_Å²": {"10 eV": 0.0718, "12 eV": 0.834, "15 eV": 2.57, "20 eV": 5.81, "30 eV": 10.5, "50 eV": 14.3, "70 eV": 15.0, "100 eV": 14.6, "200 eV": 11.6, "500 eV": 6.82, "1000 eV": 4.14}, "its_peak": {"eV": 74, "Å²": 15.1}, "BEB_rate_coefficient_for_Maxwellian_electrons_m³_per_s": {"kT = 2 eV": {"value": 4.4e-16, "with_the_methods'_highest_and_lowest_ionisation_energies": [4.2e-16, 4.7e-16]}, "kT = 3 eV": {"value": 3.4e-15, "with_the_methods'_highest_and_lowest_ionisation_energies": [3.3e-15, 3.6e-15]}, "kT = 5 eV": {"value": 2.1e-14, "with_the_methods'_highest_and_lowest_ionisation_energies": [2.1e-14, 2.2e-14]}, "kT = 10 eV": {"value": 1.1e-13, "with_the_methods'_highest_and_lowest_ionisation_energies": [1.1e-13, 1.1e-13]}}, "on_G₀W₀'s_levels": {"G₀W₀_levels_[binding_eV,kinetic_eV,electrons,make-up]": [[9.8, 38.6, 4, "80% C 2p"], [10.2, 35.1, 4, "60% H 1s, 33% Ti 3d"], [10.6, 22.6, 2, "59% H 1s, 21% Ti 4s"], [13.8, 37.3, 4, "77% C 2p"], [14.1, 25.5, 2, "85% C 2p"], [14.4, 35.3, 4, "70% C 2p, 27% H 1s"], [18.2, 26.6, 2, "55% C 2p, 29% H 1s"], [18.6, 36.9, 4, "49% C 2p, 25% C 2s"], [23.2, 42.6, 4, "55% C 2s, 29% C 2p"], [27.7, 39.6, 2, "62% C 2s, 24% C 2p"], [44.4, 65.3, 6, "98% Ti 3p", "DFT's"], [69.7, 37.0, 2, "96% Ti 3s", "DFT's"], [280.4, 435.4, 10, "99% C 1s", "DFT's"]], "BEB_cross_section_Å²": {"10 eV": 0.0525, "12 eV": 1.19, "15 eV": 3.25, "20 eV": 6.99, "30 eV": 12.2, "50 eV": 16.1, "70 eV": 16.9, "100 eV": 16.4, "200 eV": 12.9, "500 eV": 7.56, "1000 eV": 4.58}, "its_peak": {"eV": 72, "Å²": 16.9}, "BEB_rate_coefficient_for_Maxwellian_electrons_m³_per_s": {"kT = 2 eV": 5.6e-16, "kT = 3 eV": 4.3e-15, "kT = 5 eV": 2.6e-14, "kT = 10 eV": 1.3e-13}, "agreement": "Its first level, at 9.75 eV, is within 1% of ωB97M-V's vertical ionisation energy. Its peak is 12% above that on Hartree–Fock's levels, and its rate at kT = 3 eV is 25% above theirs."}, "in_ωB97M-V": {"dipole_moment_D": 2.21, "mean_polarisability_Å³": 13.9}, "atoms_in_ωB97X-D3(BJ)_Å": "Ti 0.000 0.000 0.000; C 0.737 2.147 0.550; C 0.511 1.434 1.755; C 1.425 0.351 1.813; C 2.204 0.381 0.630; C 1.778 1.487 -0.149; H 0.188 3.024 0.212; H -0.263 1.654 2.491; H 1.491 -0.387 2.611; H 2.970 -0.339 0.345; H 2.160 1.753 -1.135; H -1.286 0.978 -0.547; H -0.546 -1.187 1.097; H 0.737 -0.776 -1.330", "run_times": ["ωB97X-D3(BJ) relaxations of a neutral species, with its vibrations, and its single points in four functionals and with spin–orbit coupling, and its ions at that structure, its Hartree–Fock orbitals and its dipole in small fields, in PySCF (14 atoms): 709 s on 8 vCPUs (AMD EPYC).", "ωB97X-D3(BJ) single points of a neutral and its cation, with the neutral's Hartree–Fock orbitals and G0W0 levels, in PySCF (14 atoms): 96 s on 4 vCPUs (Intel Xeon)."]}